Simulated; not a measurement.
{"formula": "HgAlCl5", "space_group": "P-1", "property": "electric field gradients and quadrupole couplings", "method": {"name": "r²SCAN+rVV10", "program": "dft", "known_error": "These runs use's own PAW data, which differ from the ground state's."}, "notes": ["The gradients are for atoms at rest. Vzz is the tensor's principal value of largest size. A coupling is the size of eQVzz/h, for the isotope's tabulated quadrupole moment Q (Stone, IAEA, INDC(NDS)-0833, 2021). A site's number counts its element's sites in the structure's order.", "Spin–orbit coupling is left out, which can move the gradients at and beside Hg. In our tests it moved some heavy elements' by next to nothing, and Bi's in Bi₂Se₃ by over half.", "The remaining notes are on the crystal's structure and ground state.", "The gap of a halide in r²SCAN+rVV10 is typically 25 to 35% too narrow, by our tests."], "caution": "Some of these results are doubtful; see the notes after them.", "values": {"sites": {"Hg1": {"Vzz_1e21_V_per_m2": -47.2, "asymmetry": 0.03, "Vzz_axis": "towards a neighbouring Cl", "isotope": "201Hg", "quadrupole_coupling_size_MHz": 442, "highest_NQR_line_MHz": 221}, "Hg2": {"Vzz_1e21_V_per_m2": 4.62, "asymmetry": 0.7, "Vzz_axis": "at 48° to its shortest bond (to Cl)", "isotope": "201Hg", "quadrupole_coupling_size_MHz": 43.2, "highest_NQR_line_MHz": 23.3}, "Al": {"Vzz_1e21_V_per_m2": -1.28, "asymmetry": 0.88, "isotope": "27Al", "quadrupole_coupling_size_MHz": 4.53, "highest_NQR_line_MHz": 1.22}, "Cl1": {"Vzz_1e21_V_per_m2": 22.8, "asymmetry": 0.45, "isotope": "35Cl", "quadrupole_coupling_size_MHz": 45.0, "highest_NQR_line_MHz": 23.3}, "Cl2": {"Vzz_1e21_V_per_m2": 11.5, "asymmetry": 0.96, "isotope": "35Cl", "quadrupole_coupling_size_MHz": 22.8, "highest_NQR_line_MHz": 13.0}, "Cl3": {"Vzz_1e21_V_per_m2": 12.5, "asymmetry": 0.26, "isotope": "35Cl", "quadrupole_coupling_size_MHz": 24.7, "highest_NQR_line_MHz": 12.5}, "Cl4": {"Vzz_1e21_V_per_m2": 14.0, "asymmetry": 0.15, "isotope": "35Cl", "quadrupole_coupling_size_MHz": 27.6, "highest_NQR_line_MHz": 13.9}, "Cl5": {"Vzz_1e21_V_per_m2": 13.6, "asymmetry": 0.64, "isotope": "35Cl", "quadrupole_coupling_size_MHz": 26.8, "highest_NQR_line_MHz": 14.3}}}, "structure": {"cell": {"a": 6.603, "b": 7.217, "c": 9.297, "alpha": 111.62, "beta": 107.08, "gamma": 86.89}, "sites": [["Hg", "1a", 0, 0, 0], ["Hg", "1b", 0, 0, 0.5], ["Al", "2i", 0.4489, 0.6275, 0.2731], ["Cl", "2i", 0.1341, 0.9385, 0.7799], ["Cl", "2i", 0.2053, 0.3649, 0.6394], ["Cl", "2i", 0.3539, 0.748, 0.0886], ["Cl", "2i", 0.3328, 0.3283, 0.1976], ["Cl", "2i", 0.3523, 0.8013, 0.4863]], "relaxed_in": "r²SCAN+rVV10", "starting_structure": "a calculated one from the Alexandria database"}, "ground_state": {"method": "r²SCAN+rVV10", "program": "dft", "energy_above_hull_meV_per_atom": 54, "magnetic_order": "none"}, "notes_on_the_results": {"notes": ["We haven't compared a gradient at Hg1 and Hg2 with measurement, so the known error doesn't cover it.", "Where the asymmetry is near 1, Vzz's sign and axis say little.", "The remaining notes are on the crystal's structure and ground state.", "The crystal's relaxation moved far from the starting structure."]}, "run_times": {"this_property": ["r²SCAN+rVV10 single point with electric field gradients (14 atoms, 120 k-points): 52 s on 4 vCPUs (Intel Xeon)."]}}